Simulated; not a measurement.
{"formula": "AuGa2", "space_group": "Fm-3m", "property": "vacancy", "of": {"defect": "Ga vacancy", "charge": 0}, "method": {"name": "r²SCAN supercell, relaxed in a fixed cell", "program": "dft", "known_error": "In 25 pure metals the vacancy's energy was 0.3 eV from the measured one on average and up to 1.1 eV off; no alloy or metallic compound was checked, and of magnetic compounds only two oxides, whose O vacancies were 0.3 and 0.9 eV too high."}, "notes": ["It is in a supercell of 48 atoms that repeats every 10.6 Å.", "Its cell was run without spin, so no moment was looked for.", "In the compound the chemical potential of Ga is at most its element's, and wherever it is lower, the vacancy costs less by as much.", "The values leave out spin–orbit coupling."], "caution": "Some of these results are doubtful; see the notes after them.", "structure": {"cell": {"a": 6.099}, "sites": [["Au", "4a", 0, 0, 0], ["Ga", "8c", 0.25, 0.25, 0.25]], "relaxed_in": "r²SCAN", "starting_structure": "a measured one from the Crystallography Open Database"}, "values": {"formation_energy_with_its_atom_put_in_its_element_eV": 0.91, "the_same_with_no_atom_moved_eV": 1.03, "element_as": "α-Ga (space group Cmce)", "change_of_net_moment_muB": null}, "ground_state": {"method": "r²SCAN", "program": "dft", "energy_above_hull_meV_per_atom": 0, "magnetic_order": "none"}, "notes_on_the_results": {"notes": ["The energy with no atom moved is rough, since it adds the gain by relaxing as found on the relaxation's coarser k-points.", "Relaxing moves the nearest atoms: 4 Au by 0.03 Å outwards; 6 Ga by 0.09 Å inwards.", "The final run's finer k-points lowered the vacancy's energy by 0.34 eV, which is included. A learned potential (PET-OMat) gave DFT its first guess, and found no other low minimum by pushing the atoms around this vacancy."]}, "run_times": {"this_property": ["The learned potential PET-OMat, relaxations of a supercell with a vacancy (47 atoms, 1 defect position): 29 s on 16 vCPUs (Intel Xeon).", "r²SCAN relaxation in a fixed cell, 2 runs (3×3×3 k-mesh): 20 s (47 atoms, 3 steps) and 22 s (48 atoms, 4 steps) on 16 vCPUs (AMD EPYC).", "r²SCAN single point, 3 runs: from 5 s (3 atoms, 432 k-points) to 43 s (47 atoms, 3×3×3 k-mesh) on 4 vCPUs (AMD EPYC), summing to 55 s.", "r²SCAN single point (47 atoms, 6×6×6 k-mesh): 60 s on 16 vCPUs (AMD EPYC).", "Together these used 39 vCPU-minutes.", "Its runs, timed or not, include those on the perfect crystal, but not any shared ones behind its element's energy."]}}